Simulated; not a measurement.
{"formula": "PbMgSn2Br8", "space_group": "P2/m", "property": "orbital make-up of the electronic states", "method": {"name": "r²SCAN+rVV10, with Löwdin's projections of the states", "program": "our DFT code", "known_error": "In our tests on 61 crystals, our DFT code and VASP agreed within 0.05 eV on a centre and 1 point on a share nine times in ten, but another choice of orbitals often changes a share by 10 to 60% of itself, and typically moves a centre by 0.1 eV, or by 0.3 for an early metal's d and 0.7 for a metal's p."}, "notes": ["Our DFT code projects the states on free atoms' orbitals, made orthogonal by Löwdin's method, and our own script averages over energy, so counts and shares are approximate.", "A shell's centre is the mean energy of the middle 80% of its filled states, over all its element's atoms, and its marks are the means around their 10% and 90% points. Its count includes its share of the bonds, so a formally empty shell has one too.", "Energies are from the valence-band top, and states are counted down to −17 eV. A shell may have gaps between its marks, so its centre is a mean and needn't be a level. Weight in a distant band can pull a mark far out, and the centre too.", "The shares of the highest filled and the lowest empty state are means over any states that are degenerate with them. Those within 0.3 eV can differ, since a flatter band nearby can outweigh that state.", "The rest of the states lies in shells that aren't named, such as most elements' outer s, or in no orbital, as between the atoms. Most metals' empty p shells aren't projected on, so their neighbours' counts and shares take in part of that weight.", "These states are calculated without spin–orbit coupling, which would split Br 4p, Pb 6p and Sn 5p.", "The remaining notes are on the crystal's structure and ground state.", "Without spin–orbit coupling, the gap in r²SCAN+rVV10 of a halide of Tl or Pb is typically about 10% too narrow.", "With spin–orbit coupling a gap in r²SCAN+rVV10 is usually too narrow, so it needn't be nearer the real one than the gap without."], "values": {"filled_shells": {"Pb 6s": {"electrons_per_atom": 2.0, "centre_eV": -7.07, "lower_mark_eV": -8.4, "upper_mark_eV": -1.3}, "Pb 6p": {"electrons_per_atom": 1.4, "centre_eV": null, "lower_mark_eV": null, "upper_mark_eV": -2.1}, "Sn 5s": {"electrons_per_atom": 2.0, "centre_eV": -5.04, "lower_mark_eV": -7.4, "upper_mark_eV": -0.4}, "Sn 5p": {"electrons_per_atom": 1.4, "centre_eV": null, "lower_mark_eV": null, "upper_mark_eV": -2.3}, "Br 4p": {"electrons_per_atom": 5.5, "centre_eV": -2.38, "lower_mark_eV": -4.1, "upper_mark_eV": -1.0}}, "shares_within_0.3_eV_of_the_valence_band_top_percent": {"Br 4p": 70, "Sn 5s": 26, "Pb 6s": 2, "Pb 6p": 1, "the rest": 2}, "shares_within_0.3_eV_of_the_conduction_band_bottom_percent": {"Sn 5p": 51, "Pb 6p": 21, "Br 4p": 10, "the rest": 17}, "shares_of_the_highest_filled_state_percent": {"Br 4p": 72, "Sn 5s": 28, "the rest": 1}, "shares_of_the_lowest_empty_state_percent": {"Sn 5p": 54, "Pb 6p": 17, "Br 4p": 8, "the rest": 21}}, "structure": {"cell": {"a": 6.567, "b": 8.587, "c": 6.935, "beta": 90.47}, "sites": [["Pb", "1a", 0, 0, 0], ["Mg", "1b", 0, 0.5, 0], ["Sn", "2l", 0.5, 0.2627, 0.5], ["Br", "2m", 0.2533, 0, 0.6421], ["Br", "2n", 0.2255, 0.5, 0.673], ["Br", "4o", 0.2415, 0.2759, 0.1446]], "relaxed_in": "r²SCAN+rVV10", "starting_structure": "a calculated one from the Alexandria database"}, "ground_state": {"method": "r²SCAN+rVV10", "program": "our DFT code", "energy_above_hull_meV_per_atom": 64, "magnetic_order": "none"}, "notes_on_the_results": {"notes": ["Part of Pb 6p lies far down, among the s bands, which pull its lower mark down to −14.7 eV, and can pull its centre too, which comes out at −4.51 eV, so neither is given as a value.", "Part of Sn 5p lies far down, among the s bands, which pull its lower mark down to −14.6 eV, and can pull its centre too, which comes out at −4.52 eV, so neither is given as a value."]}, "run_times": {"this_property": ["Our DFT code, r²SCAN+rVV10 single point with density of states (12 atoms, 48 k-points, 504-point k-mesh for the density of states): 44 s on 16 vCPUs (Intel Xeon)."]}}